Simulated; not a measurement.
{"formula": "C19H18N2O", "space_group": "P-1", "property": "electric field gradients and quadrupole couplings", "method": {"name": "r²SCAN+rVV10", "program": "dft", "known_error": "In our tests on 74 crystals, 83 quadrupole couplings of various elements lay typically 10% from the measured ones, and within 25% four times in five, though small ones can be far off."}, "notes": ["The gradients are for atoms at rest. Vzz is the tensor's principal value of largest size. A coupling is the size of eQVzz/h, for the isotope's tabulated quadrupole moment Q (Stone, IAEA, INDC(NDS)-0833, 2021). A site's number counts its element's sites in the structure's order.", "Our tests had no ²H, and no ¹⁴N in a molecule. Where water or a CH₃, NH₃ or NH₄ group turns, a measured coupling is an average, and can be far smaller.", "The remaining notes are on the crystal's structure and ground state.", "In a crystal of molecules, the gap in r²SCAN+rVV10 was typically 35 to 45% narrower than by G₀W₀ in our tests."], "caution": "Some of these results are doubtful; see the notes after them.", "structure": {"cell": {"a": 7.336, "b": 9.917, "c": 10.587, "alpha": 88.03, "beta": 73.78, "gamma": 77.16}, "sites": [["C", "2i", 0.0085, 0.1827, 0.1035], ["C", "2i", 0.0376, 0.4581, 0.3313], ["C", "2i", 0.079, 0.2901, 0.0104], ["C", "2i", 0.1388, 0.33, 0.3699], ["C", "2i", 0.1442, 0.5488, 0.2549], ["C", "2i", 0.1475, 0.7315, 0.521], ["C", "2i", 0.1681, 0.5133, 0.6282], ["C", "2i", 0.1871, 1.001, 0.7402], ["C", "2i", 0.2477, 0.9373, 0.8459], ["C", "2i", 0.246, 0.8311, 0.4402], ["C", "2i", 0.2597, 0.608, 0.5558], ["C", "2i", 0.2956, 0.0851, 0.6595], ["C", "2i", 0.3444, 0.2987, 0.3298], ["C", "2i", 0.3448, 0.5152, 0.214], ["C", "2i", 0.4176, 0.9591, 0.8691], ["C", "2i", 0.4431, 0.3879, 0.2526], ["C", "2i", 0.4608, 0.6101, 0.1329], ["C", "2i", 0.4693, 0.1036, 0.6792], ["C", "2i", 0.4722, 0.9598, 0.2136], ["H", "2i", 0.0386, 0.6191, 0.9856], ["H", "2i", 0.0411, 0.7774, 0.7946], ["H", "2i", 0.065, 0.6466, 0.228], ["H", "2i", 0.056, 0.9864, 0.7202], ["H", "2i", 0.1373, 0.2485, 0.9094], ["H", "2i", 0.1245, 0.0897, 0.0963], ["H", "2i", 0.1521, 0.9247, 0.4154], ["H", "2i", 0.1944, 0.3227, 0.0395], ["H", "2i", 0.2511, 0.4164, 0.654], ["H", "2i", 0.2466, 0.1353, 0.5784], ["H", "2i", 0.3721, 0.6881, 0.0863], ["H", "2i", 0.3411, 0.9427, 0.1944], ["H", "2i", 0.421, 0.203, 0.3612], ["H", "2i", 0.4161, 0.5936, 0.5238], ["H", "2i", 0.3991, 0.6387, 0.7801], ["H", "2i", 0.4632, 0.9084, 0.9511], ["H", "2i", 0.417, 0.4479, 0.9439], ["H", "2i", 0.5222, 0.6637, 0.1939], ["O", "2i", 0.1515, 0.8534, 0.9299], ["N", "2i", 0.0454, 0.2373, 0.4431], ["N", "2i", 0.4319, 0.8085, 0.4046]], "relaxed_in": "r²SCAN+rVV10", "starting_structure": "a measured one from the Crystallography Open Database"}, "values": {"sites": {"C1": {"Vzz_1e21_V_per_m2": 4.44, "asymmetry": 0.05}, "C2": {"Vzz_1e21_V_per_m2": 2.94, "asymmetry": 0.08}, "C3": {"Vzz_1e21_V_per_m2": 0.62, "asymmetry": 0.23}, "C4": {"Vzz_1e21_V_per_m2": 2.39, "asymmetry": 0.88}, "C5": {"Vzz_1e21_V_per_m2": 2.39, "asymmetry": 0.31}, "C6": {"Vzz_1e21_V_per_m2": 2.77, "asymmetry": 0.34}, "C7": {"Vzz_1e21_V_per_m2": 3.56, "asymmetry": 0.23}, "C8": {"Vzz_1e21_V_per_m2": 2.04, "asymmetry": 0.3}, "C9": {"Vzz_1e21_V_per_m2": -3.43, "asymmetry": 0.14}, "C10": {"Vzz_1e21_V_per_m2": 3.27, "asymmetry": 0.13}, "C11": {"Vzz_1e21_V_per_m2": 3.08, "asymmetry": 0.22}, "C12": {"Vzz_1e21_V_per_m2": 3.17, "asymmetry": 0.11}, "C13": {"Vzz_1e21_V_per_m2": 3.13, "asymmetry": 0.23}, "C14": {"Vzz_1e21_V_per_m2": 3.16, "asymmetry": 0.27}, "C15": {"Vzz_1e21_V_per_m2": 2.04, "asymmetry": 0.28}, "C16": {"Vzz_1e21_V_per_m2": 2.87, "asymmetry": 0.23}, "C17": {"Vzz_1e21_V_per_m2": 0.69, "asymmetry": 0.08}, "C18": {"Vzz_1e21_V_per_m2": -2.25, "asymmetry": 0.54}, "C19": {"Vzz_1e21_V_per_m2": 2.49, "asymmetry": 0.2}, "H1": {"Vzz_1e21_V_per_m2": 2.8, "asymmetry": 0.03, "isotope": "2H", "quadrupole_coupling_size_MHz": 0.194, "highest_NQR_line_MHz": 0.147}, "H2": {"Vzz_1e21_V_per_m2": 2.63, "asymmetry": 0.07, "isotope": "2H", "quadrupole_coupling_size_MHz": 0.182, "highest_NQR_line_MHz": 0.14}, "H3": {"Vzz_1e21_V_per_m2": 2.84, "asymmetry": 0.08, "isotope": "2H", "quadrupole_coupling_size_MHz": 0.197, "highest_NQR_line_MHz": 0.151}, "H4": {"Vzz_1e21_V_per_m2": 2.93, "asymmetry": 0.09, "isotope": "2H", "quadrupole_coupling_size_MHz": 0.203, "highest_NQR_line_MHz": 0.156}, "H5": {"Vzz_1e21_V_per_m2": 2.78, "asymmetry": 0.03, "isotope": "2H", "quadrupole_coupling_size_MHz": 0.192, "highest_NQR_line_MHz": 0.145}, "H6": {"Vzz_1e21_V_per_m2": 2.66, "asymmetry": 0.06, "isotope": "2H", "quadrupole_coupling_size_MHz": 0.184, "highest_NQR_line_MHz": 0.141}, "H7": {"Vzz_1e21_V_per_m2": 2.61, "asymmetry": 0.05, "isotope": "2H", "quadrupole_coupling_size_MHz": 0.18, "highest_NQR_line_MHz": 0.138}, "H8": {"Vzz_1e21_V_per_m2": 2.81, "asymmetry": 0.03, "isotope": "2H", "quadrupole_coupling_size_MHz": 0.194, "highest_NQR_line_MHz": 0.147}, "H9": {"Vzz_1e21_V_per_m2": 2.78, "asymmetry": 0.05, "isotope": "2H", "quadrupole_coupling_size_MHz": 0.192, "highest_NQR_line_MHz": 0.146}, "H10": {"Vzz_1e21_V_per_m2": 2.71, "asymmetry": 0.06, "isotope": "2H", "quadrupole_coupling_size_MHz": 0.187, "highest_NQR_line_MHz": 0.143}, "H11": {"Vzz_1e21_V_per_m2": 2.76, "asymmetry": 0.04, "isotope": "2H", "quadrupole_coupling_size_MHz": 0.191, "highest_NQR_line_MHz": 0.145}, "H12": {"Vzz_1e21_V_per_m2": 2.89, "asymmetry": 0.07, "isotope": "2H", "quadrupole_coupling_size_MHz": 0.199, "highest_NQR_line_MHz": 0.153}, "H13": {"Vzz_1e21_V_per_m2": 2.87, "asymmetry": 0.06, "isotope": "2H", "quadrupole_coupling_size_MHz": 0.198, "highest_NQR_line_MHz": 0.152}, "H14": {"Vzz_1e21_V_per_m2": 2.9, "asymmetry": 0.04, "isotope": "2H", "quadrupole_coupling_size_MHz": 0.2, "highest_NQR_line_MHz": 0.152}, "H15": {"Vzz_1e21_V_per_m2": 2.87, "asymmetry": 0.07, "isotope": "2H", "quadrupole_coupling_size_MHz": 0.198, "highest_NQR_line_MHz": 0.152}, "H16": {"Vzz_1e21_V_per_m2": 2.88, "asymmetry": 0.07, "isotope": "2H", "quadrupole_coupling_size_MHz": 0.199, "highest_NQR_line_MHz": 0.153}, "H17": {"Vzz_1e21_V_per_m2": 2.8, "asymmetry": 0.03, "isotope": "2H", "quadrupole_coupling_size_MHz": 0.194, "highest_NQR_line_MHz": 0.147}, "H18": {"Vzz_1e21_V_per_m2": 2.78, "asymmetry": 0.02, "isotope": "2H", "quadrupole_coupling_size_MHz": 0.192, "highest_NQR_line_MHz": 0.145}, "O": {"Vzz_1e21_V_per_m2": 16.7, "asymmetry": 0.74, "isotope": "17O", "quadrupole_coupling_size_MHz": 10.3, "highest_NQR_line_MHz": 2.85}, "N1": {"Vzz_1e21_V_per_m2": -9.22, "asymmetry": 0.26, "Vzz_axis": "at 57° to its shortest bond (to C)", "isotope": "14N", "quadrupole_coupling_size_MHz": 4.56, "highest_NQR_line_MHz": 3.71}, "N2": {"Vzz_1e21_V_per_m2": -9.55, "asymmetry": 0.29, "Vzz_axis": "at 56° to its shortest bond (to C)", "isotope": "14N", "quadrupole_coupling_size_MHz": 4.72, "highest_NQR_line_MHz": 3.88}}}, "ground_state": {"method": "r²SCAN+rVV10", "program": "dft", "energy_above_hull_meV_per_atom": 178, "magnetic_order": "none"}, "notes_on_the_results": {"notes": ["By Löwdin's projections, N1's p orbital along the axis of Vzz holds 1.61 electrons, and the two across it 1.15 each on average; N2's p orbital along the axis of Vzz holds 1.60 electrons, and the two across it 1.14 each on average. These counts move charge from anions to cations, so they compare only between sites with like neighbours, and to about 0.03 electron. In our tests such counts followed large changes of a gradient, but not always those of about 10%.", "Where the asymmetry is near 1, Vzz's sign and axis say little.", "The remaining notes are on the crystal's structure and ground state.", "Its volume ends 8% smaller than in the measured structure from which it began. The calculation leaves out thermal and zero-point expansion."]}, "run_times": {"this_property": ["r²SCAN+rVV10 single point with electric field gradients (80 atoms, 60 k-points): 35 s on 16 vCPUs (Intel Xeon).", "r²SCAN+rVV10 single point (80 atoms, 60 k-points): 64 s on 16 vCPUs (Intel Xeon).", "Together these used 26 vCPU-minutes."]}}